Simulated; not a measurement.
{"formula": "FeSnCl4", "space_group": "P2_1/c", "property": "Bader charges", "method": {"name": "r²SCAN+U+rVV10 (U = 2.5 eV on Fe), with Bader's analysis of the density", "program": "our DFT code", "known_error": "In our tests on over 100 crystals, our DFT code's and VASP's mean charges of an element differed by 0.01 e in the median, and by about 0.3 e at most, in perchlorates, where our DFT code's match a calculation with all the electrons."}, "notes": ["A Bader charge is not an oxidation state: in a salt it's usually smaller, and in an alloy it also counts how the atoms share the space.", "Our own script averages the atoms' charges, and gives any maximum of the density on a bond between two like atoms of a non-metal or metalloid to those atoms.", "The values leave out spin–orbit coupling.", "The remaining notes are on the crystal's structure and ground state.", "In our tests on five chlorides and bromides, the gap in r²SCAN with a U was up to 1.5 eV too narrow.", "r²SCAN+U+rVV10 can choose the wrong magnetic order, or give one to a crystal that really has none."], "caution": "The crystal's structure or ground state is in some doubt; see the notes after the results.", "structure": {"cell": {"a": 6.462, "b": 6.098, "c": 15.974, "beta": 107}, "sites": [["Fe", "4e", 0.0922, -0.2397, 0.0636], ["Sn", "4e", 0.34, 0.7791, 0.8271], ["Cl", "4e", -0.0515, 0.4213, 0.3009], ["Cl", "4e", 0.1228, 0.5679, -0.073], ["Cl", "4e", 0.4449, 0.6072, 0.1623], ["Cl", "4e", 0.2609, 0.0708, 0.0206]], "relaxed_in": "r²SCAN+U+rVV10 (U = 2.5 eV on Fe)", "starting_structure": "a calculated one from the Alexandria database"}, "values": {"mean_charges_e": {"Fe": 1.37, "Sn": 1.37, "Cl": -0.68}, "mean_basin_volumes_Å3": {"Fe": 10.9, "Sn": 23.7, "Cl": 28.9}}, "ground_state": {"method": "r²SCAN+U+rVV10", "program": "our DFT code", "energy_above_hull_meV_per_atom": 26, "magnetic_order": "antiferromagnetic", "kind_of_order_is_decided_in_this_method": false}, "notes_on_the_results": {"notes": ["The remaining notes are on the crystal's structure and ground state.", "The crystal's relaxation moved far from the starting structure.", "The magnetic order is undecided, since the lowest states are too close to rank with confidence.", "The pattern of the opposed spins is in doubt, since the order that was lowest in rougher runs seems to lack a change of structure by which the ground state gained. The gap depends on the order: in r²SCAN+U+rVV10 and on the same k-points, another state, with a net moment of 4.0 μB per formula unit, has a gap that is 0.10 eV narrower."]}, "run_times": {"this_property": ["Our DFT code, r²SCAN+U+rVV10 single point with Bader charges (24 atoms, 64 k-points, spin-polarised): 3.0 min on 16 vCPUs (Intel Xeon)."]}}